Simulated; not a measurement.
{"formula": "ScSi", "space_group": "Cmcm", "property": "relaxed structure and ground state", "method": {"name": "r²SCAN+D4", "program": "dft", "in_general": "The crystal is relaxed with density functional theory in a plane-wave PAW code, using r²SCAN+D4, with spin. That is r²SCAN, a meta-GGA functional, with the D4 correction for dispersion forces. DFT starts from a learned potential's guess (PET-MAD or PET-OMat) where that lies near the starting structure, and from the starting structure too where the guess goes far. A few collinear magnetic orders are tried wherever a moment survives, and the relaxation keeps the starting symmetry unless such an order lowers it. All this is at 0 K, for perfectly ordered crystals, without zero-point energy, spin–orbit coupling or a Hubbard U. D4 adds an attraction between pairs of atoms, whose strength goes by their elements, their numbers of neighbours and their estimated charges, and a term for triples. For many elements the pairs' strength can change abruptly with the number of neighbours, which put steps of up to 40 meV per atom in the energies of their measured crystals as we scaled the cells. Such steps turned up with Be, Na, Mg, K, Ca, Cr, Mn, Fe, Co, Ni, Rb, Sr, Tc, Ru, Pd, In, Sn, Cs, Ba, Eu, Re, Os, Tl and Pb, though seldom with some of them. Smaller ones, of up to about 7 meV per atom, also turned up with some of the other elements, most often Mo and W."}, "values": {"volume_Å3_per_atom": 17.91, "density_g_per_cm3": 3.39, "formation_energy_eV_per_atom": -0.893, "band_gap_eV": 0.0, "magnetic_order": "none"}, "structure": {"cell": {"a": 3.977, "b": 9.86, "c": 3.653}, "sites": [["Sc", "4c", 0, 0.139, 0.25], ["Si", "4c", 0, 0.4192, 0.25]], "relaxed_in": "r²SCAN+D4", "starting_structure": "a calculated one from the Materials Project", "before_relaxation": {"space_group": "Cmcm", "cell": {"a": 3.994, "b": 9.907, "c": 3.667}, "sites": [["Sc", "4c", 0, 0.1392, 0.25], ["Si", "4c", 0, 0.4194, 0.25]]}}, "notes_on_the_results": {"notes": ["Relaxed ScSi: space group Cmcm, 4 atoms in the primitive cell, 17.91 Å³ per atom, 3.39 g/cm³", "Neighbours: Sc has 7 Si (5 at 2.76 and 2 at 2.94 Å) and 8 Sc (2 at 3.29, 4 at 3.48 and 2 at 3.65 Å). Si has 2 Si at 2.42 Å (98° apart) and 7 Sc (5 at 2.76 and 2 at 2.94 Å).", "Formation energy: −0.893 eV per atom, from hcp Sc (space group P6_3/mmc, ferromagnetic in r²SCAN+D4, unlike the real metal; the moments lower it by about 40 meV per atom) and Si (space group Fd-3m).", "Magnetism: no moments. No lower state came from starting with parallel or opposed spins.", "Band gap (r²SCAN+D4): none, so it is a metal. The density of states at the Fermi level, averaged over about 0.1 eV, is 0.48 per eV per atom."]}, "run_times": {"this_calculation": ["r²SCAN+D4 single point, 11 runs: from 5 s (4 atoms, 144 k-points, spin-polarised) to 10 s (8 atoms, 240 k-points, spin-polarised, light settings) on 4 vCPUs, summing to 73 s.", "r²SCAN+D4 single point (8 atoms, 270 k-points, spin-polarised, light settings): 5 s on 16 vCPUs (AMD EPYC).", "r²SCAN+D4 relaxation (4 atoms, 480 k-points, 6 steps): 9 s on 4 vCPUs (Intel Xeon).", "r²SCAN+D4 relaxation (4 atoms, 2,880 k-points, 5 steps): 13 s on 16 vCPUs (Intel Xeon).", "r²SCAN+D4 single point with band energies (4 atoms, 648 k-points, bands at 491 k-points): 10 s on 4 vCPUs (Intel Xeon).", "Together these used 11 vCPU-minutes."]}}